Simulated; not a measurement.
{"conductor": "Al3Hf (D022)", "space_group": "I4/mmm (139)", "shape": "a free-standing wire along [100]", "atoms_in_the_bare_cut's_repeat": "Al5Hf2", "nominal_diameter_nm_at_r²SCAN's_lattice": 0.62, "series": ["The wires of Al3Hf (D022) along [100]"], "about": "The ballistic conductance counts the channels that are open along the current, with the atoms at rest. It's the most that this perfect periodic structure could pass, with ideal contacts, and isn't a resistivity: a real line conducts far less once it's longer than a mean free path, and roughness can scatter its surface's states most.", "method": "Plane-wave PAW DFT in VASP, in r²SCAN, PBEsol, RPBE and PBEsol+SOC, at 450 eV, with the datasets Al and Hf_pv, about 11 Å of vacuum and no dipole correction. The structure is r²SCAN's, and in PBEsol and RPBE it's scaled evenly to that method's own bulk volume, without being relaxed again. PBEsol+SOC adds spin–orbit coupling to PBEsol's converged potential, without further self-consistency. The self-consistent run, which gives the work function, has a Gaussian smearing of 0.06 eV, and k-points that span 60 Å or more. In its fixed potential we took the bands and their slopes at 73 k-points in r²SCAN, on a mesh that is 5 times as fine near the Fermi level. Our own script then continued each level linearly across its cell of that mesh, found the chemical potential at 300 K, and averaged the number of open channels over the electrons' energies. The bulk's values are calculated likewise, along the same direction. The nominal diameter and cross-section are those of a cylinder that holds the conductor's atoms at the bulk's mean volume for an atom. The excess energy is at 0 K, over as much of the bulk crystal as its atoms make, with the rest as Hf metal. That is a lower bound, as the conductor may form a richer compound before it can stand beside that element. 1 fΩ m² is 10⁻¹⁵ Ω m², and one quantum is 77.5 µS.", "structure_found_by": "Of the round cuts of about this diameter through the crystal, we took the one that breaks the fewest bonds for its girth and keeps near the formula, by a count of bonds and not by DFT. It keeps r²SCAN's bulk lattice along its axis, in the shortest repeat. PBEsol relaxed all its atoms, both as cut and from a shaken start with no symmetry. The shaken one ended no lower, to within 4 meV, so r²SCAN then relaxed the other. Longer repeats and other packings weren't searched, so it needn't be the lowest form, and a real wire might reconstruct or break up. r²SCAN's relaxation has 0.1 eV of smearing, and k-points that span 80 Å or more. With those it also tried a start with parallel moments and one with mixed signs. No moment of 0.1 μB stayed that lowers the cell by 3 meV. r²SCAN's final run at that structure had no spin and a conductance along [100] of 0.711 per fΩ m². Another start ended 7 meV lower, with a largest moment of 0.06 μB and a conductance along [100] of 0.459 per fΩ m². On k-points that span 150 Å, a new start gained 8.5 meV at best. We then relaxed it once more, from that other start, with those k-points and the final run's smearing, and with each stage taking the last one's density. It then lay 12 meV below the first of those two states. The results are all at this last structure, where the other methods have no spin, unless a start from r²SCAN's moments, scaled up, ended over 3 meV lower, and a gain of under 30 meV held on denser k-points (PBEsol+SOC had no such start). Another magnetic order may be lower still.", "tests": "Our sums gave free electrons' exact conductance within 1% in one, two and three dimensions, but they can miscount at a node or a small gap, usually upwards, unless the mesh there is very fine. Several metals' bulk conductances are within about 1% of those that a second code, our DFT code, gave by another method, and CoSi's and CuAl2's within 3%. A finer mesh moved most tested bulks' by at most about 1%. In six wires, of Cu, Ru, Mo, NiAl, CoSi and NbAs, a cutoff of 600 eV, 5 Å more vacuum or denser k-points in the self-consistent run moved r²SCAN's conductance by at most 1.3%, its excess energy by 0.2% and its work function by 0.09 eV (2%). Two other settings matter more. ", "lab_check": "The conductance hasn't been checked against measurements. The work functions missed our check, on 24 clean faces of ten elements, in films of 1.5 nm or more, against Derry, Kern and Worth's recommended values (as arXiv:1902.07811 quotes them). On average r²SCAN's were 0.28 eV (5.9%) off, PBEsol's 0.20 eV (4.2%) and RPBE's 0.41 eV (8.7%), mostly too low, where our mark was 5%. Their changes between faces were 38 to 43% off, against a mark of 35%, though about 89% had the right sign.", "doubts": ["Some of these results are doubtful; see the notes after them."], "results": {"r²SCAN": {"ballistic_conductance_along": {"[100]": {"in_quanta_of_2e2_over_h": 1.59, "per_area_of_the_cross_section_per_fOhm_m2": 0.407, "the_bulk's_per_fOhm_m2": 0.521, "over_the_bulk's": 0.78, "quanta_with_the_chemical_potential_shifted_by_eV": {"-0.2": 1.37, "-0.1": 1.76, "+0.1": 2.17, "+0.2": 4.5}, "percent_in_the_up_spin": 68, "conductivity_over_the_bulk's_if_all_states_had_one_lifetime": 0.593}}, "density_of_states_at_the_chemical_potential_per_eV_and_atom_of_the_conductor": 0.29, "the_bulk's_density_of_states": 0.289, "work_function_eV": 3.67, "excess_energy_eV_per_atom": 1.437, "excess_energy_per_nominal_surface_J_m2": 2.11, "moments_in_the_atoms'_spheres_muB": {"least": -0.01, "most": 0.08, "sum": 0.19}}, "PBEsol": {"lengths_scaled_by": 0.999, "ballistic_conductance_along": {"[100]": {"in_quanta_of_2e2_over_h": 2.8, "per_area_of_the_cross_section_per_fOhm_m2": 0.717, "the_bulk's_per_fOhm_m2": 0.521, "over_the_bulk's": 1.38, "quanta_with_the_chemical_potential_shifted_by_eV": {"-0.2": 1.26, "-0.1": 1.27, "+0.1": 3.88, "+0.2": 3.77}, "conductivity_over_the_bulk's_if_all_states_had_one_lifetime": 0.75}}, "density_of_states_at_the_chemical_potential_per_eV_and_atom_of_the_conductor": 0.761, "the_bulk's_density_of_states": 0.31, "work_function_eV": 3.67, "excess_energy_eV_per_atom": 1.454, "excess_energy_per_nominal_surface_J_m2": 2.14}, "RPBE": {"lengths_scaled_by": 1.0134, "ballistic_conductance_along": {"[100]": {"in_quanta_of_2e2_over_h": 1.88, "per_area_of_the_cross_section_per_fOhm_m2": 0.468, "the_bulk's_per_fOhm_m2": 0.51, "over_the_bulk's": 0.918, "quanta_with_the_chemical_potential_shifted_by_eV": {"-0.2": 1.24, "-0.1": 1.39, "+0.1": 3.89, "+0.2": 4.0}, "percent_in_the_up_spin": 66, "conductivity_over_the_bulk's_if_all_states_had_one_lifetime": 0.575}}, "density_of_states_at_the_chemical_potential_per_eV_and_atom_of_the_conductor": 0.601, "the_bulk's_density_of_states": 0.316, "work_function_eV": 3.54, "excess_energy_eV_per_atom": 1.25, "excess_energy_per_nominal_surface_J_m2": 1.78, "moments_in_the_atoms'_spheres_muB": {"least": 0.0, "most": 0.06, "sum": 0.16}, "another_state_of_the_spins": {"from": "a run with no spin, so the values above are from larger starting moments", "the_cell's_energy_over_the_state_above_eV": 0.004, "moments_muB": "none", "check": "With k-points that span 150 Å, starting from larger moments lowered the cell by 4.26 meV at best, perhaps in another state. That is over 3 meV, so the lower state is taken.", "conductance_per_area_per_fOhm_m2": {"[100]": 0.654}}}, "PBEsol+SOC": {"lengths_scaled_by": 0.999, "ballistic_conductance_along": {"[100]": {"in_quanta_of_2e2_over_h": 2.6, "per_area_of_the_cross_section_per_fOhm_m2": 0.665, "the_bulk's_per_fOhm_m2": 0.514, "over_the_bulk's": 1.29, "quanta_with_the_chemical_potential_shifted_by_eV": {"-0.2": 1.34, "-0.1": 1.44, "+0.1": 3.09, "+0.2": 3.25}, "conductivity_over_the_bulk's_if_all_states_had_one_lifetime": 0.697}}, "density_of_states_at_the_chemical_potential_per_eV_and_atom_of_the_conductor": 0.765, "the_bulk's_density_of_states": 0.309}}, "agreement_on_the_conductance_per_area": {"[100]": {"range_across_methods_as_percent_of_their_mean": 55, "it_is": "above the bulk's in some methods, and below it in others"}}, "inside_the_wire": {"about": "In r²SCAN. The shares of the conductance along [100] weigh each state by its projections on the atoms' spheres, which favour d orbitals.", "a_bond_joins_atoms_of_the_ideal_cut_within_A": 3.33, "percent_of_the_bulk's_bonds_lost": 48, "mean_change_in_a_bond's_length_percent": -4.6, "widest_distance_across_between_nuclei_A": 4.3, "percent_of_atoms_that_lost_a_bond": 100, "percent_of_the_conductance_on_those": 100}, "structure_in_r²SCAN": {"repeat_A": [[3.919, 0.0, 0.0]], "currents'_directions": {"[100]": [1.0, 0.0, 0.0]}, "atoms_A": [["Al", 1.959, 4.175, 6.54], ["Hf", 0.0, 2.269, 6.692], ["Al", 0.0, 4.175, 8.705], ["Al", 1.959, 2.353, 8.646], ["Hf", 0.0, 6.081, 6.692], ["Al", 1.959, 5.997, 8.646], ["Al", 0.0, 4.175, 4.699]]}, "notes_on_the_results": {"doubts": ["It has moments in r²SCAN, unlike the bulk in these runs. r²SCAN tends to overestimate a metal's moments, so they may be too large or spurious.", "Only r²SCAN's and RPBE's values are of a state with spin, as the other methods' final runs have none, which is part of their spread.", "In r²SCAN two starts ended in different states of the spins, and this is the lowest that we found.", "In PBEsol and RPBE the conductance changes by over half within 0.1 eV of the chemical potential, so a small error in the levels would move it much.", "In RPBE two starts ended in different states of the spins. "]}, "run_times": ["r²SCAN relaxation of a bulk crystal, in VASP, 4 runs (2 to 4 atoms): 24 to 136 s each on 16 vCPUs (AMD EPYC, Intel Xeon).", "r²SCAN bands of a bulk crystal, in VASP (4 atoms): 878 s on 32 vCPUs (AMD EPYC).", "PBEsol relaxation of a bulk crystal, in VASP, 4 runs (2 to 4 atoms): 10 to 42 s each on 16 vCPUs (AMD EPYC, Intel Xeon).", "PBEsol bands of a bulk crystal, in VASP (4 atoms): 510 s on 32 vCPUs (AMD EPYC).", "RPBE relaxation of a bulk crystal, in VASP, 4 runs (2 to 4 atoms): 14 to 39 s each on 16 vCPUs (AMD EPYC, Intel Xeon).", "RPBE bands of a bulk crystal, in VASP (4 atoms): 536 s on 32 vCPUs (AMD EPYC).", "PBEsol bands with spin–orbit coupling of a bulk crystal, in VASP (4 atoms): 1,892 s on 32 vCPUs (AMD EPYC).", "PBEsol relaxation of a wire, in VASP, 2 runs (7 atoms): 67 s each on 16 vCPUs (AMD EPYC, Intel Xeon).", "r²SCAN relaxation of a wire, in VASP (7 atoms): 233 s on 16 vCPUs (AMD EPYC).", "r²SCAN single point of a wire, in VASP, 8 runs (7 atoms): 81 to 1,574 s each on 16 vCPUs (AMD EPYC, Intel Xeon).", "r²SCAN bands of a wire, in VASP, 3 runs (7 atoms): 581 to 3,676 s each on 16 vCPUs (AMD EPYC, Intel Xeon).", "r²SCAN single point of a bulk crystal, in VASP, 2 runs (2 to 4 atoms): 69 to 258 s each on 16 vCPUs (AMD EPYC, Intel Xeon).", "PBEsol bands of a wire, in VASP, 2 runs (7 atoms): 168 to 196 s each on 16 vCPUs (AMD EPYC, Intel Xeon).", "PBEsol single point of a bulk crystal, in VASP, 2 runs (2 to 4 atoms): 43 to 127 s each on 16 vCPUs (AMD EPYC).", "RPBE bands of a wire, in VASP, 3 runs (7 atoms): 180 to 375 s each on 16 vCPUs (Intel Xeon).", "RPBE single point of a bulk crystal, in VASP, 2 runs (2 to 4 atoms): 26 to 122 s each on 16 vCPUs (AMD EPYC, Intel Xeon).", "PBEsol bands with spin–orbit coupling of a wire, in VASP, 2 runs (7 atoms): 505 to 612 s each on 16 vCPUs (AMD EPYC, Intel Xeon).", "r²SCAN relaxation and then bands of a wire, in VASP (7 atoms): 1,810 s on 16 vCPUs (Intel Xeon).", "PBEsol single point of a wire, in VASP (7 atoms): 42 s on 16 vCPUs (AMD EPYC).", "RPBE single point of a wire, in VASP, 4 runs (7 atoms): 63 to 147 s each on 16 vCPUs (AMD EPYC, Intel Xeon)."]}